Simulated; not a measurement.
{"formula": "CaPd2Ga5", "space_group": "Immm", "property": "orbital make-up of the electronic states", "method": {"name": "r²SCAN, with Löwdin's projections of the states", "program": "our DFT code", "known_error": "In our tests on 61 crystals, our DFT code and VASP agreed within 0.05 eV on a centre and 1 point on a share nine times in ten, but another choice of orbitals often changes a share by 10 to 60% of itself, and typically moves a centre by 0.1 eV, or by 0.3 for an early metal's d and 0.7 for a metal's p."}, "notes": ["Our DFT code projects the states on free atoms' orbitals, made orthogonal by Löwdin's method, and our own script averages over energy, so counts and shares are approximate.", "A shell's centre is the mean energy of the middle 80% of its filled states, over all its element's atoms, and its marks are the means around their 10% and 90% points. Its count includes its share of the bonds, so a formally empty shell has one too.", "Energies are from the Fermi level, and states are counted down to −12 eV, or −17 for Ga 4s and Ga 4p. A shell may have gaps between its marks, so its centre is a mean and needn't be a level. Weight in a distant band can pull a mark far out, and the centre too.", "Densities of states are of both spins, and are converged to about 5%, except beside narrow peaks and in dips. Those at the Fermi level are averaged over about 0.1 eV, so beside a steep edge they take in its tail.", "The rest of the states lies in shells that aren't named, such as most elements' outer s, or in no orbital, as between the atoms. Most metals' empty p shells aren't projected on, so their neighbours' counts and shares take in part of that weight.", "The empty d shell of Ca is projected on for the shares, and not for the counts.", "The d shell of Ca is wide enough to take in part of the neighbours' states, so its weight at the Fermi level can be too high."], "values": {"filled_shells": {"Pd 4d": {"electrons_per_atom": 9.3, "centre_eV": -3.89, "lower_mark_eV": -5.5, "upper_mark_eV": -2.2}, "Ga 4s": {"electrons_per_atom": 1.1, "centre_eV": -6.46, "lower_mark_eV": -10.1, "upper_mark_eV": -1.7}, "Ga 4p": {"electrons_per_atom": 2.2, "centre_eV": -3.62, "lower_mark_eV": -8.4, "upper_mark_eV": -0.6}}, "states_at_the_fermi_level_per_eV_per_atom": 0.26, "mean_states_per_eV_per_atom_in_ranges_from_the_fermi_level": {"−1.5 to 0 eV": 0.38, "−0.3 to 0 eV": 0.3, "0 to 0.3 eV": 0.25, "0 to 1.5 eV": 0.28}, "shares_at_the_fermi_level_percent": {"Ga 4p": 57, "Pd 4d": 16, "Ga 4s": 11, "Ca 3d": 10, "the rest": 6}, "states_at_the_fermi_level_per_eV_per_atom_of_its_element": {"Ca 3d": 0.2, "Pd 4d": 0.16, "Ga 4s": 0.046, "Ga 4p": 0.24}}, "structure": {"cell": {"a": 3.995, "b": 7.236, "c": 9.976}, "sites": [["Ca", "2a", 0, 0, 0], ["Pd", "4j", 0.5, 0, 0.2562], ["Ga", "2d", 0.5, 0, 0.5], ["Ga", "8l", 0, 0.1933, 0.3583]], "relaxed_in": "r²SCAN", "starting_structure": "a calculated one from the Alexandria database"}, "ground_state": {"method": "r²SCAN", "program": "our DFT code", "energy_above_hull_meV_per_atom": 49, "magnetic_order": "none"}, "notes_on_the_results": {"notes": ["Within 1.5 eV of the Fermi level the density of states, per eV and atom and averaged over about 0.1 eV, is highest (0.46) at −1.35 eV. Within 1.5 eV of the Fermi level it is lowest (0.24) at +1.40 eV."]}, "run_times": {"this_property": ["Our DFT code, r²SCAN single point with density of states, 2 runs (8 atoms, 10×10×10 k-mesh, 19×19×19 k-mesh for the density of states): 46 to 52 s each on 16 vCPUs (AMD EPYC).", "Of these, the runs added for the analysis of the shells (methods run: r²SCAN) used 12 vCPU-minutes.", "Of these, the runs added for the analysis of the Fermi level (methods run: r²SCAN) used 14 vCPU-minutes.", "A calculation may also rest on runs that weren't added for it."]}}